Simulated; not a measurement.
{"series": "On chlorides, heavier halides and chlorinated surfaces, CF₃COOH hands one CF₃COO to a metal atom, and leaves with one of the surface's halogen atoms", "what_changes": "the surface", "about": "These values are gathered from the members' own records, and the series may have further members that aren't given here. A pair of members is compared in the methods that have both. The methods disagree on it if two put it in opposite orders, each by more than any stated margin, and it's otherwise too close to tell if one is within that margin. Signs are counted likewise. A percentage is null where the mean size is within the margin. Agreement between methods doesn't show that they're right.", "quantities": [{"quantity": "the barrier from the lowest earlier minimum on the surface to the saddle, in eV", "methods_and_checks": ["A model of a step in thermal atomic layer etching. Materials and reagents are varied systematically, so this pair needn't be a known or workable etch. A star marks what is bound to the surface. Each gas is the one written molecule, though some would condense or form dimers, as those of Al and Ga do strongly. Plane-wave PAW DFT on slabs in the DFT code, with no zero-point terms. A learned potential proposed the structures, r²SCAN+rVV10 converged them, and any other method is a single point on those. This sort missed our check against the temperatures at which chlorosilanes begin to exchange Cl for F on fluoride powders, which tests only an order. Over 14 cases, the path's highest point over the free reagent in r²SCAN+rVV10 put 16 of 22 like pairs (73%) in the measured order, where the mark was 75% and chance gives 50%. No other reagent or sort of surface was tested. Si(CH₃)₄, which doesn't react, lay above SiCl₄ on 5 of the 5 fluorides that have both values, where the mark was 5 of 6. No single step's measured barrier was found. RPBE has no dispersion term, so can put a state that dispersion binds, as it does a large adsorbed molecule, far too high. The methods' agreement is therefore also counted without it. A search with twice the effort and another seed led DFT to a highest saddle or a product over 0.1 eV lower in 8 of 28 repeated cases (by up to 1.19 eV), and to another sort of outcome in 3. On bare oxides alone, it found a lower one in 4 of 7. "], "members": [{"member": "CoCl₂(10-14)", "note": "Cl* + CF₃COOH → CF₃COO* + HCl. H goes to a bridging Cl of the same Co atom. In r²SCAN+rVV10 this path's own products lie 0.3 eV above the saddle. HSE06-D3(BJ) is less sure here. Its own record lists a doubt.", "r²SCAN+rVV10": 0.86, "HSE06-D3(BJ)": 0.97, "rev-vdW-DF2": 0.84, "RPBE": 1.05, "ωB97M-V": 0.93}, {"member": "CuCl(110)", "note": "Cl* + CF₃COOH → CF₃COO* + HCl. H goes to a bridging Cl that isn't bonded to that Cu atom. Once the gas had left, the ligand moved to another atom. The path rises with no saddle."}, {"member": "MgCl₂(10-14)", "note": "Cl* + CF₃COOH → CF₃COO* + HCl. H goes to a bridging Cl of the same Mg atom. In r²SCAN+rVV10 this path's own products lie 0.3 eV above the saddle. Its own record lists a doubt.", "r²SCAN+rVV10": 0.63, "HSE06-D3(BJ)": 0.73, "rev-vdW-DF2": 0.61, "RPBE": 0.81, "ωB97M-V": 0.7}, {"member": "NiCl₂(10-14)", "note": "Cl* + CF₃COOH → CF₃COO* + HCl. H goes to a bridging Cl of the same Ni atom. In r²SCAN+rVV10 this path's own products lie 0.5 eV above the saddle. Its own record lists a doubt.", "r²SCAN+rVV10": 1.0, "HSE06-D3(BJ)": 1.08, "rev-vdW-DF2": 1.04, "RPBE": 1.2, "ωB97M-V": 0.97}, {"member": "chlorinated monoclinic HfO₂(-111), with 9.2 Cl per nm²", "note": "No reliable value was found."}], "agreement": {"margin": 0.03, "all methods but RPBE": {"on_each_member's_sign": {"agree": 3, "disagree": 0}, "on_each_pair's_order": {"agree": 3, "disagree": 0}}, "all methods": {"on_each_member's_sign": {"agree": 3, "disagree": 0}, "on_each_pair's_order": {"agree": 3, "disagree": 0}}, "HSE06-D3(BJ) against r²SCAN+rVV10": {"on_each_member's_sign": {"agree": 3, "disagree": 0}, "on_each_pair's_order": {"agree": 3, "disagree": 0}, "mean_difference": 0.0967, "mean_absolute_difference_as_percent_of_the_mean_size": 11.6, "mean_absolute_difference_in_changes_between_members_as_percent_of_their_mean_size": 8.1}, "rev-vdW-DF2 against r²SCAN+rVV10": {"on_each_member's_sign": {"agree": 3, "disagree": 0}, "on_each_pair's_order": {"agree": 3, "disagree": 0}, "mean_difference": 0.0, "mean_absolute_difference_as_percent_of_the_mean_size": 3.2, "mean_absolute_difference_in_changes_between_members_as_percent_of_their_mean_size": 16.2}, "ωB97M-V against r²SCAN+rVV10": {"on_each_member's_sign": {"agree": 3, "disagree": 0}, "on_each_pair's_order": {"agree": 3, "disagree": 0}, "mean_difference": 0.0367, "mean_absolute_difference_as_percent_of_the_mean_size": 6.8, "mean_absolute_difference_in_changes_between_members_as_percent_of_their_mean_size": 27.0}, "RPBE against r²SCAN+rVV10": {"on_each_member's_sign": {"agree": 3, "disagree": 0}, "on_each_pair's_order": {"agree": 3, "disagree": 0}, "mean_difference": 0.19, "mean_absolute_difference_as_percent_of_the_mean_size": 22.9, "mean_absolute_difference_in_changes_between_members_as_percent_of_their_mean_size": 5.4}}}, {"quantity": "the saddle's energy from the gas, in eV", "methods_and_checks": ["A model of a step in thermal atomic layer etching. Materials and reagents are varied systematically, so this pair needn't be a known or workable etch. A star marks what is bound to the surface. Each gas is the one written molecule, though some would condense or form dimers, as those of Al and Ga do strongly. Plane-wave PAW DFT on slabs in the DFT code, with no zero-point terms. A learned potential proposed the structures, r²SCAN+rVV10 converged them, and any other method is a single point on those. This sort missed our check against the temperatures at which chlorosilanes begin to exchange Cl for F on fluoride powders, which tests only an order. Over 14 cases, the path's highest point over the free reagent in r²SCAN+rVV10 put 16 of 22 like pairs (73%) in the measured order, where the mark was 75% and chance gives 50%. No other reagent or sort of surface was tested. Si(CH₃)₄, which doesn't react, lay above SiCl₄ on 5 of the 5 fluorides that have both values, where the mark was 5 of 6. No single step's measured barrier was found. RPBE has no dispersion term, so can put a state that dispersion binds, as it does a large adsorbed molecule, far too high. The methods' agreement is therefore also counted without it. A search with twice the effort and another seed led DFT to a highest saddle or a product over 0.1 eV lower in 8 of 28 repeated cases (by up to 1.19 eV), and to another sort of outcome in 3. On bare oxides alone, it found a lower one in 4 of 7. "], "members": [{"member": "CoCl₂(10-14)", "note": "Cl* + CF₃COOH → CF₃COO* + HCl. H goes to a bridging Cl of the same Co atom. In r²SCAN+rVV10 this path's own products lie 0.3 eV above the saddle. HSE06-D3(BJ) is less sure here. Its own record lists a doubt.", "r²SCAN+rVV10": -0.02, "HSE06-D3(BJ)": 0.19, "rev-vdW-DF2": 0.13, "RPBE": 0.9, "ωB97M-V": 0.08}, {"member": "CuCl(110)", "note": "Cl* + CF₃COOH → CF₃COO* + HCl. H goes to a bridging Cl that isn't bonded to that Cu atom. Once the gas had left, the ligand moved to another atom. The path rises with no saddle."}, {"member": "MgCl₂(10-14)", "note": "Cl* + CF₃COOH → CF₃COO* + HCl. H goes to a bridging Cl of the same Mg atom. In r²SCAN+rVV10 this path's own products lie 0.3 eV above the saddle. Its own record lists a doubt.", "r²SCAN+rVV10": -0.41, "HSE06-D3(BJ)": -0.26, "rev-vdW-DF2": -0.31, "RPBE": 0.37, "ωB97M-V": -0.3}, {"member": "NiCl₂(10-14)", "note": "Cl* + CF₃COOH → CF₃COO* + HCl. H goes to a bridging Cl of the same Ni atom. In r²SCAN+rVV10 this path's own products lie 0.5 eV above the saddle. Its own record lists a doubt.", "r²SCAN+rVV10": 0.02, "HSE06-D3(BJ)": 0.23, "rev-vdW-DF2": 0.25, "RPBE": 0.99, "ωB97M-V": 0.04}, {"member": "chlorinated monoclinic HfO₂(-111), with 9.2 Cl per nm²", "note": "No reliable value was found."}], "agreement": {"margin": 0.03, "all methods but RPBE": {"on_each_member's_sign": {"agree": 1, "disagree": 0, "too_close_to_tell": 2}, "on_each_pair's_order": {"agree": 2, "disagree": 1}}, "all methods": {"on_each_member's_sign": {"agree": 0, "disagree": 1, "too_close_to_tell": 2}, "on_each_pair's_order": {"agree": 2, "disagree": 1}}, "HSE06-D3(BJ) against r²SCAN+rVV10": {"on_each_member's_sign": {"agree": 1, "disagree": 0, "too_close_to_tell": 2}, "on_each_pair's_order": {"agree": 3, "disagree": 0}, "mean_difference": 0.19, "mean_absolute_difference_as_percent_of_the_mean_size": 126.7, "mean_absolute_difference_in_changes_between_members_as_percent_of_their_mean_size": 14.0}, "rev-vdW-DF2 against r²SCAN+rVV10": {"on_each_member's_sign": {"agree": 1, "disagree": 0, "too_close_to_tell": 2}, "on_each_pair's_order": {"agree": 3, "disagree": 0}, "mean_difference": 0.16, "mean_absolute_difference_as_percent_of_the_mean_size": 106.7, "mean_absolute_difference_in_changes_between_members_as_percent_of_their_mean_size": 30.2}, "ωB97M-V against r²SCAN+rVV10": {"on_each_member's_sign": {"agree": 1, "disagree": 0, "too_close_to_tell": 2}, "on_each_pair's_order": {"agree": 2, "disagree": 1}, "mean_difference": 0.0767, "mean_absolute_difference_as_percent_of_the_mean_size": 51.1, "mean_absolute_difference_in_changes_between_members_as_percent_of_their_mean_size": 20.9}, "RPBE against r²SCAN+rVV10": {"on_each_member's_sign": {"agree": 0, "disagree": 1, "too_close_to_tell": 2}, "on_each_pair's_order": {"agree": 3, "disagree": 0}, "mean_difference": 0.89, "mean_absolute_difference_as_percent_of_the_mean_size": 593.3, "mean_absolute_difference_in_changes_between_members_as_percent_of_their_mean_size": 44.2}}}, {"quantity": "the adsorption energy, in eV"}, {"quantity": "the reaction energy, in eV"}]}